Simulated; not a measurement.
{"formula": "Zn2SnSiN4", "space_group": "I-4", "property": "relaxed structure and formation energy", "method": {"name": "r²SCAN", "program": "dft", "known_error": "On compounds other than oxides and halides in our tests, it missed measured formation enthalpies by 0.06 eV per atom and volumes by 1.6% on average. Its competing phases and elements may have used one too. Put on one zero, their energies agreed within 0.13 meV per atom in nine of ten, but about one magnetic run in fifty ended in another state."}, "notes": ["A learned potential took the relaxation's first steps, and DFT finished it. No distortion of lower symmetry was looked for, except any that an order of spins or orbitals brings, so the crystal may be unstable against one.", "The values with spin–orbit coupling rest on a further run, with no atom moved. All the others leave it out.", "The hull is built from a list of measured and predicted phases of these elements, in the same method. Most of those were relaxed by a learned potential and then loosely by DFT, which in a few left the potential's cell as it was.", "A label such as Zn1 counts that element's sites, in the structure's order.", "The formation energy is relative to hcp Zn, grey Sn, diamond Si and N₂ molecules.", "Our list of phases has no other structure of this formula, so none was compared.", "The gap in r²SCAN is typically 20 to 30% too narrow, by our tests."], "structure": {"cell": {"a": 4.589, "c": 8.936}, "sites": [["Zn", "2a", 0, 0, 0], ["Zn", "2c", 0, 0.5, 0.25], ["Sn", "2b", 0, 0, 0.5], ["Si", "2d", 0, 0.5, 0.75], ["N", "8g", 0.2197, 0.2762, 0.8626]], "relaxed_in": "r²SCAN", "before_relaxation": {"source": "a calculated one from the Open Quantum Materials Database", "space_group": "I-4", "cell": {"a": 4.608, "c": 8.993}, "sites": [["Zn", "2a", 0, 0, 0], ["Zn", "2c", 0, 0.5, 0.25], ["Sn", "2b", 0, 0, 0.5], ["Si", "2d", 0, 0.5, 0.75], ["N", "8g", 0.2193, 0.2771, 0.8624]]}}, "values": {"formation_energy_eV_per_atom": -0.501, "energy_above_hull_meV_per_atom": 26, "cohesive_energy_eV_per_atom": 4.25, "band_gap_eV": 1.84, "gap_is_direct": false, "least_direct_gap_eV": 1.96, "density_g_per_cm3": 5.89, "volume_Å3_per_atom": 11.76, "magnetic_order": "none", "formation_energy_with_spin_orbit_eV_per_atom": -0.5, "band_gap_with_spin_orbit_eV": 1.83, "least_direct_gap_with_spin_orbit_eV": 1.96, "dimensions_of_bonding": 3, "is_polar": false, "nearest_neighbours_Å": {"Si–N": 1.76, "Zn–N": 2.03, "Sn–N": 2.05}, "neighbours": {"Zn1": "4 N at 2.03 Å [ZnN₄ tetrahedron]", "Zn2": "4 N at 2.07 Å [ZnN₄ tetrahedron, angles 104 to 122°]", "Sn": "4 N at 2.05 Å [SnN₄ tetrahedron]", "Si": "4 N at 1.76 Å [SiN₄ tetrahedron]", "N": "1 Si at 1.76 Å, 2 Zn at 2.03 and 2.07 Å and 1 Sn at 2.05 Å"}, "shortest_distances_of_other_pairs_Å": {"Zn–Zn": 3.2, "Zn–Sn": 3.2, "Zn–Si": 3.2, "Sn–Si": 3.2}, "lowest_mixture_of_other_formulas": [{"formula": "ZnSiN2", "space_group": "Pna2_1", "share_of_atoms": 0.5, "formation_energy_eV_per_atom": -0.967, "structure_is_from": "the Materials Project"}, {"formula": "ZnSnN2", "space_group": "Pna2_1", "share_of_atoms": 0.5, "formation_energy_eV_per_atom": -0.089, "structure_is_from": "the Materials Project"}], "energy_above_that_mixture_meV_per_atom": 26}, "notes_on_the_results": {"notes": ["Through its 4 N, each Zn shares corners with 4 Zn (Zn–N–Zn 103°), 4 Sn and 4 Si. Through its 4 N, Sn shares corners with 8 Zn and 4 Si. Through its 4 N, Si shares corners with 8 Zn and 4 Sn.", "No moments survive from a start with parallel spins.", "The band gap is indirect, from a point near k = (0.57, 0.01, 0) to Γ. The least direct gap lies at Γ. Here k is in the reciprocal axes of the conventional cell."]}, "run_times": {"relaxation_and_ground_state": ["The learned potential PET-MAD, first guess at the structure, which DFT may not use (8 atoms): 10 s on 4 vCPUs (Intel Xeon).", "r²SCAN single point, 3 runs (8 atoms): from 5 s (75 k-points) to 13 s (432 k-points) on 4 vCPUs (AMD EPYC), summing to 27 s.", "r²SCAN relaxation (8 atoms, 5×5×5 k-mesh, 5 steps): 8 s on 4 vCPUs (AMD EPYC).", "r²SCAN single point with band energies, 2 runs (8 atoms, 5×5×5 k-mesh): 8 s (bands at 28 k-points) and 11 s (bands at 98 k-points) on 4 vCPUs (AMD EPYC).", "r²SCAN+SOC single point with band energies (8 atoms, 75 k-points, bands at 9 k-points): 9 s on 4 vCPUs (AMD EPYC).", "Together these used 4.9 vCPU-minutes."]}}